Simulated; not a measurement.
{"capacitor": "A film of tetragonal (P4mm) PbZr₀.₅Ti₀.₅O₃ (001), 11 cation planes thick, ending in PbO, at the polar bulk's lattice, between O-ended RuO₂(101) electrodes", "model": "It's a periodic stack at 0 K, which starts as one domain with abrupt, coherent interfaces, though the search may move their outermost anions. One slab of the electrode joins the film's top to the next image's bottom, which shorts the capacitor. The cell's area is 95.4 Å², each plane has 6 of the film's cations, and the electrodes are strained onto it. The alloy is one ordered arrangement, with the same composition in every layer, so its gap can differ from a random alloy's. All but three planes at each face of the film move sideways as one, so in its middle the octahedra can't tilt, nor the film polarise in its plane.", "method": "Plane-wave PAW DFT in VASP 6.6.1 at 520 eV, with 2 irreducible k-points, Gaussian smearing of 0.15 eV and no spin. For each face the learned potential PET-MAD proposed structures, from a basin-hopping search of the registry and the outermost atoms' places, at one orientation of the electrode. Where it found several low ones, they were ranked by three DFT steps each, in a film of 9 cation planes whose middle was held as in the bulk. The whole stack's atoms and its third cell vector were then relaxed in r²SCAN+rVV10, with PET-MAD proposing the steps. Every other method is a single point on that structure. A barrier is the distance from the Fermi level to the film's band edge, extrapolated to its outermost cations along the straight line of the electrostatic potential at its middle's atoms, whose slope is the field. In a polar (001) fluorite that line is fitted with a tail from each face, which falls to 31% a plane, so its field is the one that the middle would have without the faces' distortions. r²SCAN+rVV10's edges are those of a crystal that repeats the film's middle, on a Γ-centred mesh and without spin–orbit coupling. Each other method's edges are those, moved by its difference from r²SCAN+rVV10 in the bulk. r²SCAN+rVV10, PBEsol, LDA and RPBE, whose gaps are too small, are each self-consistent in the whole stack, as is TASK, whose gap is wider. The values with HSE06's edges keep r²SCAN+rVV10's potential and Fermi level in the stack. HSE06's shift of the bulk's edges is calculated with the PAW file Pb_d, and everything else with Pb_d_GW. The polarisation is the Berry phase of the crystal that repeats the middle, and the displacement field adds the electrons' response to the film's field, by PBEsol's optical permittivity. A layer's offset is null where it lacks a fifth or more of the bulk's anions. A contact is a pair within 1.2 times the sum of its covalent radii, and isn't a bond where anions lie between two metals.", "known_errors": "These ideal interfaces miss our marks against measured ones, which are rough, oxidised and full of defects. Our 52 barriers with HSE06's edges are a mean of 0.6 eV (28%) off, counting three that we couldn't calculate as wholly wrong, and their changes between electrodes 0.47 eV (94%), with 71% of signs right. In GaN the Fermi level always came out too near the valence band, by up to 1.2 eV. In our own tests, HSE06 in the whole stack differed from its edges alone by a mean of 0.15 eV, and by up to 0.7 (25%). An electrode twice as thick moved two stacks' barriers by up to 0.07 eV (3%), and Quantum ESPRESSO matched VASP's PBEsol barriers to a mean of 0.01 eV (under 1%). The barriers' changes on switching also miss our mark. Eight are a mean of 0.7 eV (130%) from measured ones, which is worse than guessing no change. SrRuO₃'s screening length on BaTiO₃ is 2.1 and 3.4 times two measured ones. An electrode twice as thick moved two stacks' changes by 0.05 eV (14 and 10%). Faces of nearly the same energy can have very different barriers, and the search can miss a lower one. Between HfO₂, Hf₀.₅Zr₀.₅O₂ and ZrO₂ on one electrode, beyond the usual shift between those films, 30% of the barriers differed by over 0.25 eV (14% of their mean), and the worst by 2.5 eV, which can reverse the change on switching. So such a difference may come from the face that was found, and not from the film or electrode.", "numerical_checks": "The relaxation took 16 DFT points, and left a largest force of 0.020 eV/Å. A single point with spin ended with moments of up to 1.41 µB, on Ru, and an energy 0.624 eV a cell lower. A finer k-mesh moves PBEsol's barriers by up to 0.004 eV (0.2% of its gap), and the voltage across the film from -0.738 to -0.741 V (by 0%). Spin moves r²SCAN+rVV10's barriers by up to 0.006 eV (0.2% of its gap), and the voltage across the film from -0.863 to -0.860 V (by 0%).", "doubts": ["The electrode is strained by up to 5.5%.", "Some of these results are doubtful; see the notes after them."], "the_film's_bulk": {"lattice": "stress-free", "atoms_in_its_cell": 10, "that_cell's_r²SCAN+rVV10_edges_A": [5.64, 5.64, 4.257], "angles_deg": [90.0, 90.0, 90.0], "gaps_eV": {"r²SCAN+rVV10": 2.8, "PBEsol": 2.39, "LDA": 2.34, "RPBE": 2.49, "TASK": 3.41, "HSE06": 3.51}, "the_polar_phase's_r²SCAN+rVV10_polarisation_across_the_film_uC_per_cm2": 84.5, "its_PBEsol_optical_permittivity": 6.25}, "the_electrodes": {"crystal": "rutile RuO₂", "face": "O-ended RuO₂(101)", "r²SCAN+rVV10_bulk_a_b_c_A": [4.474, 4.474, 3.113], "principal_strains_to_fit_the_film_percent": [3.5, -5.5], "atomic_planes": 12, "atoms_in_its_first_plane": {"O": 8}}, "on_switching": {"about": "The downward state is the upward one inverted. Each polarity has its own lowest interfaces, so these include any change in their bonding or registry, which a real electrode may not follow. The effective screening length is ε₀ times the barrier's change over the displacement field's, and is negative where that bonding outweighs the imperfect screening.", "either_electrode": {"electron_barrier_with_the_polarisation_pointing_away_less_towards_it_eV": {"r²SCAN+rVV10": 0.86, "PBEsol": 0.74, "LDA": 0.74, "RPBE": 0.78, "TASK": 1.06, "the_methods_agree_in_sign": "yes", "PBEsol_on_a_finer_k-mesh": 0.74, "r²SCAN+rVV10_with_spin": 0.86}, "r²SCAN+rVV10_effective_screening_length_A": 0.053}}, "polarised_upwards": {"outcome": "It stays polar, with 88% of the bulk's polarisation across its middle.", "between_the_outermost_cation_planes_A": 21.4, "barriers_at_the_bottom_and_top_eV": {"HSE06's edges on r²SCAN+rVV10's line-up": {"for_electrons": [2.21, 1.35], "for_holes": [1.31, 2.18]}, "r²SCAN+rVV10": {"for_electrons": [1.91, 1.04], "for_holes": [0.91, 1.77]}, "PBEsol": {"for_electrons": [1.57, 0.83], "for_holes": [0.83, 1.57]}, "LDA": {"for_electrons": [1.52, 0.79], "for_holes": [0.83, 1.56]}, "RPBE": {"for_electrons": [1.64, 0.87], "for_holes": [0.86, 1.63]}, "TASK": {"for_electrons": [2.32, 1.26], "for_holes": [1.1, 2.16]}, "PBEsol_on_a_finer_k-mesh": {"for_electrons": [1.57, 0.83], "for_holes": [0.83, 1.58]}, "r²SCAN+rVV10_with_spin": {"for_electrons": [1.91, 1.05], "for_holes": [0.91, 1.77]}}, "upward_field_in_the_film_MV_per_cm": {"r²SCAN+rVV10": -4.0, "PBEsol": -3.4, "LDA": -3.4, "RPBE": -3.6, "TASK": -5.0}, "r²SCAN+rVV10_in_the_middle": {"upward_polarisation_of_its_structure_at_no_field_uC_per_cm2": 74.1, "upward_displacement_field_uC_per_cm2": 71.9, "strain_across_the_film_percent": -1.2}, "r²SCAN+rVV10_cation_planes_from_the_bottom": {"height_A": [0.0, 2.02, 4.29, 6.22, 8.51, 10.43, 12.72, 14.63, 16.94, 18.84, 21.4], "cations'_offset_above_their_layer's_anions_A": [0.59, 0.3, 0.41, 0.31, 0.41, 0.31, 0.41, 0.31, 0.41, 0.3, 0.69], "that_offset_in_the_bulk_A": [0.48, 0.36, 0.48, 0.36, 0.48, 0.36, 0.48, 0.36, 0.48, 0.36, 0.48], "states_at_the_Fermi_level_per_eV_and_cation": [0.094, 0.0083, 0.002, 0.00032, 0.00011, 1.7e-05, 2e-05, 0.00011, 0.00049, 0.0034, 0.033], "cations'_mean_Bader_charge_e": [1.47, 2.43, 1.41, 2.46, 1.4, 2.46, 1.4, 2.46, 1.39, 2.47, 1.33]}, "r²SCAN+rVV10_interfaces": {"bottom": {"outermost_cations_to_the_electrode's_first_plane_A": 1.93, "that_plane's_buckling_A": 0.31, "outermost_non-metals'_heights_beyond_those_cations_A": {"O": [0.09, 0.35, 0.56, 0.66, 0.85, 1.04]}, "contacts_from_the_film_to_the_electrode": [{"pair": "O–Ru", "per_nm2": 6.3, "shortest_and_mean_A": [1.84, 2.04]}, {"pair": "Pb–O", "per_nm2": 4.2, "shortest_and_mean_A": [2.43, 2.47]}, {"pair": "Pb–Ru", "per_nm2": 11.5, "shortest_and_mean_A": [2.91, 3.27]}], "the_film_is_reconstructed_here": "Its atoms under the outermost cations lie up to 0.6 Å from the bulk's sites.", "this_face_has_reacted": "The electrode took 1 of the film's O in each cell, against 6 of its cations in a plane.", "Bader_charge_of_the_electrode's_nearer_half_e_per_nm2": 0.14, "outermost_non-metals'_mean_Bader_charges_e": {"O": -1.05}, "search": "PET-MAD relaxed 192 structures, and DFT tried 4. In J/m² over the chosen one they had 0.00, 0.08, 0.02, 0.13 in r²SCAN+rVV10, roughly, and 0.00, 0.02, 0.04, 0.05 on PET-MAD."}, "top": {"outermost_cations_to_the_electrode's_first_plane_A": 1.72, "that_plane's_buckling_A": 0.33, "outermost_non-metals'_heights_beyond_those_cations_A": {"O": [-0.89, -0.78, -0.7, -0.65, -0.59, -0.54]}, "contacts_from_the_film_to_the_electrode": [{"pair": "Pb–O", "per_nm2": 8.4, "shortest_and_mean_A": [2.26, 2.36]}, {"pair": "Pb–Ru", "per_nm2": 8.4, "shortest_and_mean_A": [2.83, 3.22]}], "the_film_is_reconstructed_here": "Its outermost cations lie up to 1.2 Å from the bulk's sites.", "Bader_charge_of_the_electrode's_nearer_half_e_per_nm2": -2.94, "outermost_non-metals'_mean_Bader_charges_e": {"O": -1.21}, "search": "PET-MAD relaxed 192 structures, and DFT tried 4. In J/m² over the chosen one they had 0.00, 0.11, 0.16, 0.17 in r²SCAN+rVV10, roughly, and 0.00, 0.04, 0.08, 0.12 on PET-MAD."}}, "r²SCAN+rVV10_structure": {"formula": "O160Pb36Ti15Zr15Ru32", "cell_A": [[5.64, 0.0, 0.0], [0.0, 16.919, 0.0], [2.662, -6.082, 34.338]], "only_these_atoms_are_printed": "those from 0.7 Å inside the outermost cations' planes to 3.7 Å outside", "atoms_x_y_z_A": "O 1.95 11.58 -3.63; O 1.94 7.59 -3.63; O 4.75 11.83 -3.52; O 4.76 3.73 -3.33; O 1.97 3.33 -3.28; O 1.96 15.77 -3.18; O 4.79 16.18 -3.17; Ru 3.26 8.80 -2.82; Ru 0.43 10.61 -2.78; Ru 0.37 6.84 -2.68; Ru 3.15 4.78 -2.58; Ru 3.17 12.60 -2.58; Ru 0.30 2.46 -2.48; Ru 0.31 14.77 -2.44; Ru 3.10 0.23 -2.36; O 4.47 5.95 -2.06; O 1.55 5.53 -2.03; O 1.81 9.66 -2.01; O 4.62 9.71 -2.00; O 1.61 13.46 -1.93; O 4.41 13.85 -1.89; O 4.42 1.50 -1.82; O 1.55 1.16 -1.75; O 0.51 7.67 -1.04; O 3.25 11.75 -0.85; O 0.39 3.18 -0.66; O 0.52 15.21 -0.56; O 3.20 16.62 -0.35; O 3.20 4.99 -0.09; Pb 5.55 11.52 -0.06; Pb 5.56 0.32 -0.02; Pb 2.68 2.75 -0.01; Pb 2.74 8.21 0.01; Pb 2.77 14.34 0.02; Pb 5.61 5.35 0.06; O 3.06 5.75 20.71; O 3.02 0.39 20.75; O 0.19 7.81 20.81; O 3.02 12.08 20.86; Pb 2.45 14.37 21.09; Pb 5.37 5.42 21.12; Pb 2.63 2.54 21.41; Pb 5.39 0.29 21.44; Pb 2.46 7.66 21.66; Pb 5.16 12.24 21.69; O 1.36 1.51 22.99; O 4.19 1.41 23.00; O 1.40 6.16 23.04; O 4.17 13.84 23.09; O 4.24 5.90 23.10; O 1.34 14.05 23.13; O 4.21 9.90 23.30; O 1.39 10.22 23.32; Ru 2.72 4.89 23.85; Ru 5.54 2.60 23.87; Ru 2.69 0.34 23.91; Ru 5.49 15.04 23.96; Ru 5.51 7.01 24.05; Ru 2.70 9.16 24.12; Ru 2.65 13.03 24.15; Ru 5.52 10.93 24.17; O 1.14 3.89 24.58; O 3.94 3.56 24.59; O 1.11 16.33 24.69; O 3.93 16.04 24.72; O 3.95 7.88 24.89; O 1.12 8.16 24.92; O 3.93 11.91 25.01; O 1.11 12.17 25.01"}}, "notes_on_the_results": {"doubts": ["In this stack, the bottom face reacted in the search and isn't abrupt, as the electrode took 1 of the film's O in each cell, against 6 of its cations in a plane."]}, "run_times": ["r²SCAN+rVV10 relaxation of the film's bulk crystal in VASP (10 atoms): 1,257 s on 32 vCPUs (AMD EPYC).", "r²SCAN+rVV10, PBEsol, LDA, RPBE, TASK band edges of the film's bulk crystal in VASP (10 atoms): 85 s on 32 vCPUs (Intel Xeon).", "r²SCAN+rVV10, HSE06 band edges of the film's bulk crystal in VASP (10 atoms): 693 s on 32 vCPUs (Intel Xeon).", "r²SCAN+rVV10 Berry phases and PBEsol optical permittivity of the film's bulk crystal in VASP (10 atoms): 936 s on 32 vCPUs (AMD EPYC).", "r²SCAN+rVV10 relaxation of an electrode's bulk crystal in VASP (6 atoms): 665 s on 16 vCPUs (AMD EPYC).", "search for an interface's structure with the learned potential PET-MAD, 2 runs (198 atoms): 997 to 2,000 s each on 32 vCPUs (AMD EPYC, Intel Xeon).", "first relaxation of a capacitor with the learned potential PET-MAD, 8 runs (228 to 258 atoms): 30 to 42 s each on 8 vCPUs (AMD EPYC, Intel Xeon).", "r²SCAN+rVV10 relaxation of a capacitor in VASP, with steps from PET-MAD, 9 runs (228 to 258 atoms): 7,387 to 14,930 s each on 32 vCPUs (AMD EPYC, Intel Xeon).", "r²SCAN+rVV10 single point of a capacitor in VASP, with Bader charges by critic2 (258 atoms): 4,467 s on 32 vCPUs (AMD EPYC).", "PBEsol, LDA, RPBE single points of a capacitor in VASP (258 atoms): 4,763 s on 32 vCPUs (AMD EPYC).", "PBEsol single point of a capacitor in VASP (258 atoms): 4,230 s on 32 vCPUs (AMD EPYC).", "r²SCAN+rVV10 single point of a capacitor with spin in VASP (258 atoms): 10,831 s on 32 vCPUs (Intel Xeon).", "TASK single point of a capacitor in VASP (258 atoms): 3,719 s on 32 vCPUs (Intel Xeon).", "r²SCAN+rVV10 band edges and Berry phase of a crystal that repeats the film's middle in VASP (10 atoms): 90 s on 32 vCPUs (AMD EPYC)."]}